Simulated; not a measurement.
{"formula": "Na3Ti2O2(PO4)2F", "space_group": "Fmm2", "property": "refractive index and optical absorption", "method": {"name": "r²SCAN by independent particles, moved to HSE06's gap, without excitons, local fields, phonons or spin–orbit coupling", "program": "dft", "known_error": "In our tests on 54 crystals with direct gaps over 1.2 eV, it missed the refractive index measured below the gap by 3% on average, while Abbe numbers were about a quarter too high, and absorption near the edge was often only half the measured."}, "notes": ["The onsets share the error of HSE06's gap. In our tests on 35 oxides of early transition metals to which it gave over 4 eV, HSE06's gap was always wider than the measured one, mostly an edge of absorption, by 1.0 eV on average.", "Coordinates of k are in the reciprocal axes of the conventional cell.", "The remaining notes are on the crystal's structure and ground state.", "In a wide-gap oxide of Ti, V, Nb, Ta, Mo or W, the gap in r²SCAN is typically 0 to 15% below the measured edge of absorption, by our tests."], "values": {"refractive_index_at_long_wavelengths": 1.7, "electronic_permittivity": 2.9, "refractive_index_at_589_nm": 1.73, "refractive_index_at_589_nm_by_polarisation": {"along a": 1.69, "along b": 1.8, "along c": 1.69}, "birefringence_at_long_wavelengths": 0.105, "birefringence_at_589_nm": 0.11, "abbe_number": 42, "onset_of_direct_absorption_at_1_per_μm_eV": 5.66, "onset_above_band_gap_eV": 0.38, "onset_of_direct_absorption_at_10_per_μm_eV": 5.69, "direct_absorption_at_589_nm_per_μm": 0, "efficiency_of_an_ideal_solar_cell_0.5_μm_thick_by_direct_absorption_percent": 0.0}, "structure": {"cell": {"a": 9.065, "b": 10.58, "c": 9.1}, "sites": [["Na", "4a", 0, 0, 0], ["Na", "8d", 0.2148, 0, 0.2601], ["Ti", "8c", 0, 0.1988, 0.7269], ["P", "8b", 0.25, 0.25, 0.4875], ["O", "8c", 0, 0.142, 0.2155], ["O", "16e", 0.1516, 0.1659, 0.8906], ["O", "16e", 0.1586, 0.1601, 0.5843], ["F", "4a", 0, 0, 0.7459]], "relaxed_in": "r²SCAN", "starting_structure": "a calculated one from the Materials Project"}, "ground_state": {"method": "r²SCAN", "program": "dft", "energy_above_hull_meV_per_atom": 5, "magnetic_order": "none"}, "notes_on_the_results": {"notes": ["Every transition is moved up by 1.52 eV, which makes the least direct gap 5.66 eV, as in HSE06. The band gap in HSE06 is 5.28 eV, and without phonons nothing is absorbed between the two.", "The transition across r²SCAN's least direct gap, at the zone-boundary point k = (0, 1, 0), is weak: its Kane energy 2|p|²/m is 0.04 eV, as a mean over polarisations (0.11 along a, 0.00 along b and 0.00 along c). The first transition at that point whose mean Kane energy is 1 eV or more lies 1.86 eV higher. But absorption is strong just above that gap, so the transition across the least direct gap doesn't describe the edge.", "Some polarisation reaches 1 per μm at 5.66 eV, and at 6.38 eV all of them do, a spread of 0.72 eV. By axis, it is first reached at 5.66 eV along a, 6.38 eV along b and 5.66 eV along c.", "Up to 13 eV, the mean ε₂, smoothed by 0.1 eV, has peaks of 1.1 at 5.9 eV, 1.2 at 6.4 eV, 4.4 at 7.5 eV and 4.3 at 9.3 eV."]}, "run_times": {"this_property": ["HSE06 single point with band energies (18 atoms, 3×3×3 k-mesh, bands at 4 k-points): 13 s on 16 vCPUs (AMD EPYC).", "r²SCAN single point with independent-particle optics (18 atoms, 75 k-points, 124 bands, k·p interpolation between the k-points): 56 s on 4 vCPUs (AMD EPYC).", "r²SCAN single point with independent-particle optics (18 atoms, 75 k-points, 1 k-point for the optics, 40 empty bands): 25 s on 4 vCPUs (AMD EPYC).", "Together these used 8.9 vCPU-minutes."]}}